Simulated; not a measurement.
{"material": "amorphous Ga₁O₁.₀₉N₀.₂₇ on GaN", "family": "amorphous insulators on GaN and silicon carbide", "design": {"channel": "GaN", "host": "Ga", "guest": null, "share": 0.3, "nitrogen": 0.2}, "what": "one periodic stack of amorphous Ga₁O₁.₀₉N₀.₂₇ and GaN(0001), with two interfaces", "formula": "Ga177H18N137O69", "method": "Quenched from the melt with the learned potential PET-MAD, and partly relaxed in r²SCAN with the channel's inner planes held. The barriers use this stack's line-up, HSE06 edges for the channel, and dielectric-dependent PBE0 edges for the vibrating glass. The channel is two mirrored halves, whose backs are capped with hydrogen and face each other across a gap.", "check_against_measurements": {"summary": "Barriers for holes were compared with 18 photoemission values from three groups, mostly of simple oxides on GaN. A change of insulator within one group's values was 0.63 eV off, against 1.03 eV for predicting no change, but among the metal oxides alone it was hardly better than predicting no change. Barriers for electrons failed the same check (1.6 eV off, no better than no change), and oxynitrides, the interface's own dipole and the other properties are unchecked.", "properties": {"barrier for holes": {"bar": "missed, with an error in a change of 0.63 eV, where 0.5 was allowed and predicting no change gives 1.03", "least_change_taken_as_resolved": "0.65 eV"}}, "failed": {"barrier for electrons": "an error in a change of 1.63 eV, against a bar of 0.50 and 1.60 for predicting no change"}}, "known_limit": "Against 12 measured cases on GaN and SiC, ten of this method's conduction edges were within about 0.8 eV, as often high as low. MgO's was about 3 eV too low, and that of an oxide of Al and Ti 1.5 eV too high. So a change in the barrier for electrons between insulators was no better than predicting none.", "caveats": ["By our own rule, a cell is partly crystallised if its cations' strongest Bragg peak is over half a perfect crystal's. Glassy ones have 0.15 to 0.4 of it, and some lie between.", "The hybrid's gaps of these glasses can miss those of real films by about 2 eV either way. Silica's is 9.9 eV against a measured 8.9 (Afanas'ev and Stesmans, 2000), and MgO's barriers on GaN are 2.3 eV for holes and 0.1 for electrons, against a measured 1.2 and 2.8 (Supardan and colleagues, 2019)."], "against_photoemission": "This very pair wasn't compared. In the check's Ga₂O₃ on GaN, the insulator's conduction edge over the channel's valence edge is 0.38 eV below one group's measured value, and the barrier for holes is within 0.1 eV of one group's measured value. Nitrogen moves the valence edge, and this design may miss by another amount.", "quench_ps": 14.1, "partly_crystallised": false, "strongest_bragg_peak_of_the_cations": 0.259, "barriers_ev": {"electrons": 0.209, "holes": 0.272}, "r2scan_gap_at_one_k_point_ev": 1.344, "largest_force_left_ev_angstrom": 0.052, "structure_from_learned_potential": {"lattice_angstrom": [[9.567, 5.524, 0.0], [-9.567, 5.524, 0.0], [0.0, 0.0, 48.76]], "sites_fractional": [["Ga", 0.0041, 0.5009, 0.5752], ["Ga", 0.1724, 0.8364, 0.5743], ["Ga", 0.0023, 0.0021, 0.5753], ["Ga", 0.1708, 0.3345, 0.576], ["Ga", 0.3407, 0.6691, 0.5751], ["Ga", 0.3356, 0.1701, 0.5736], ["Ga", 0.5051, 0.5008, 0.5752], ["Ga", 0.667, 0.8363, 0.5752], ["Ga", 0.5033, 0.0069, 0.5749], ["Ga", 0.6713, 0.3374, 0.5732], ["Ga", 0.8375, 0.6696, 0.5739], ["Ga", 0.836, 0.1702, 0.5761], ["N", 0.1719, 0.6676, 0.5625], ["N", 0.3364, 0.003, 0.5615], ["N", 0.1667, 0.1664, 0.5616], ["N", 0.3396, 0.5029, 0.5624], ["N", 0.5023, 0.8386, 0.5623], ["N", 0.5038, 0.3356, 0.5612], ["N", 0.6695, 0.6703, 0.5626], ["N", 0.8351, 0.0025, 0.5628], ["N", 0.6714, 0.1699, 0.5619], ["N", 0.84, 0.5044, 0.5616], ["N", 0.004, 0.8362, 0.5621], ["N", 0.0025, 0.3343, 0.5624], ["Ga", 0.1673, 0.6665, 0.5222], ["Ga", 0.3338, 0.0004, 0.5217], ["Ga", 0.1662, 0.1666, 0.5219], ["Ga", 0.3339, 0.5, 0.5223], ["Ga", 0.5001, 0.834, 0.5221], ["Ga", 0.5002, 0.3336, 0.5216], ["Ga", 0.6666, 0.667, 0.5222], ["Ga", 0.8337, 0.0006, 0.5224], ["Ga", 0.6676, 0.1668, 0.5219], ["Ga", 0.8348, 0.5007, 0.5217], ["Ga", 0.0008, 0.8342, 0.522], ["Ga", 0.0003, 0.3332, 0.5224], ["N", 0.0, 0.5, 0.509], ["N", 0.1667, 0.8333, 0.509], ["N", 0.0, 0.0, 0.509], ["N", 0.1667, 0.3333, 0.509], ["N", 0.3333, 0.6667, 0.509], ["N", 0.3333, 0.1667, 0.509], ["N", 0.5, 0.5, 0.509], ["N", 0.6667, 0.8333, 0.509], ["N", 0.5, 0.0, 0.509], ["N", 0.6667, 0.3333, 0.509], ["N", 0.8333, 0.6667, 0.509], ["N", 0.8333, 0.1667, 0.509], ["Ga", 0.0, 0.5, 0.4689], ["Ga", 0.1667, 0.8333, 0.4689], ["Ga", 0.0, 0.0, 0.4689], ["Ga", 0.1667, 0.3333, 0.4689], ["Ga", 0.3333, 0.6667, 0.4689], ["Ga", 0.3333, 0.1667, 0.4689], ["Ga", 0.5, 0.5, 0.4689], ["Ga", 0.6667, 0.8333, 0.4689], ["Ga", 0.5, 0.0, 0.4689], ["Ga", 0.6667, 0.3333, 0.4689], ["Ga", 0.8333, 0.6667, 0.4689], ["Ga", 0.8333, 0.1667, 0.4689], ["N", 0.1667, 0.6667, 0.4558], ["N", 0.3333, 1.0, 0.4558], ["N", 0.1667, 0.1667, 0.4558], ["N", 0.3333, 0.5, 0.4558], ["N", 0.5, 0.8333, 0.4558], ["N", 0.5, 0.3333, 0.4558], ["N", 0.6667, 0.6667, 0.4558], ["N", 0.8333, 1.0, 0.4558], ["N", 0.6667, 0.1667, 0.4558], ["N", 0.8333, 0.5, 0.4558], ["N", 0.0, 0.8333, 0.4558], ["N", 1.0, 0.3333, 0.4558], ["Ga", 0.1667, 0.6667, 0.4156], ["Ga", 0.3333, 1.0, 0.4156], ["Ga", 0.1667, 0.1667, 0.4156], ["Ga", 0.3333, 0.5, 0.4156], ["Ga", 0.5, 0.8333, 0.4156], ["Ga", 0.5, 0.3333, 0.4156], ["Ga", 0.6667, 0.6667, 0.4156], ["Ga", 0.8333, 1.0, 0.4156], ["Ga", 0.6667, 0.1667, 0.4156], ["Ga", 0.8333, 0.5, 0.4156], ["Ga", 0.0, 0.8333, 0.4156], ["Ga", 1.0, 0.3333, 0.4156], ["N", 0.0, 0.5, 0.4025], ["N", 0.1667, 0.8333, 0.4025], ["N", 0.0, 0.0, 0.4025], ["N", 0.1667, 0.3333, 0.4025], ["N", 0.3333, 0.6667, 0.4025], ["N", 0.3333, 0.1667, 0.4025], ["N", 0.5, 0.5, 0.4025], ["N", 0.6667, 0.8333, 0.4025], ["N", 0.5, 0.0, 0.4025], ["N", 0.6667, 0.3333, 0.4025], ["N", 0.8333, 0.6667, 0.4025], ["N", 0.8333, 0.1667, 0.4025], ["Ga", 0.0, 0.5, 0.3624], ["Ga", 0.1667, 0.8333, 0.3624], ["Ga", 0.0, 0.0, 0.3624], ["Ga", 0.1667, 0.3333, 0.3624], ["Ga", 0.3333, 0.6667, 0.3624], ["Ga", 0.3333, 0.1667, 0.3624], ["Ga", 0.5, 0.5, 0.3624], ["Ga", 0.6667, 0.8333, 0.3624], ["Ga", 0.5, 0.0, 0.3624], ["Ga", 0.6667, 0.3333, 0.3624], ["Ga", 0.8333, 0.6667, 0.3624], ["Ga", 0.8333, 0.1667, 0.3624], ["N", 0.1667, 0.6667, 0.3492], ["N", 0.3333, 1.0, 0.3492], ["N", 0.1667, 0.1667, 0.3492], ["N", 0.3333, 0.5, 0.3492], ["N", 0.5, 0.8333, 0.3492], ["N", 0.5, 0.3333, 0.3492], ["N", 0.6667, 0.6667, 0.3492], ["N", 0.8333, 1.0, 0.3492], ["N", 0.6667, 0.1667, 0.3492], ["N", 0.8333, 0.5, 0.3492], ["N", 0.0, 0.8333, 0.3492], ["N", 1.0, 0.3333, 0.3492], ["H", 0.3333, 1.0, 0.3283], ["H", 0.1667, 0.1667, 0.3283], ["H", 0.3333, 0.5, 0.3283], ["H", 0.5, 0.8333, 0.3283], ["H", 0.6667, 0.6667, 0.3283], ["H", 0.6667, 0.1667, 0.3283], ["H", 0.8333, 0.5, 0.3283], ["H", 0.0, 0.8333, 0.3283], ["H", 1.0, 0.3333, 0.3283], ["Ga", 0.9932, 0.4913, 0.0008], ["Ga", 0.1649, 0.8294, 0.9981], ["Ga", 0.9942, 0.9937, 0.0002], ["Ga", 0.1618, 0.3295, 0.0001], ["Ga", 0.3295, 0.6622, 0.0002], ["Ga", 0.3301, 0.1613, 0.0029], ["Ga", 0.4994, 0.4972, 0.0012], ["Ga", 0.6591, 0.8259, 0.9988], ["Ga", 0.4942, 0.9921, 0.9995], ["Ga", 0.6637, 0.3289, 0.9988], ["Ga", 0.8309, 0.6631, 0.0004], ["Ga", 0.83, 0.1623, 0.999], ["N", 0.1613, 0.6607, 0.0125], ["N", 0.3286, 0.9928, 0.0136], ["N", 0.1609, 0.1608, 0.0134], ["N", 0.3318, 0.4975, 0.0132], ["N", 0.4944, 0.8283, 0.0133], ["N", 0.5, 0.3303, 0.014], ["N", 0.6649, 0.6637, 0.0134], ["N", 0.8277, 0.9957, 0.0125], ["N", 0.6627, 0.1616, 0.012], ["N", 0.8284, 0.4943, 0.0131], ["N", 0.999, 0.8292, 0.0128], ["N", 0.9946, 0.3265, 0.0134], ["Ga", 0.1662, 0.6664, 0.0528], ["Ga", 0.3326, 0.9982, 0.0533], ["Ga", 0.1654, 0.1658, 0.0534], ["Ga", 0.3333, 0.5, 0.0532], ["Ga", 0.4996, 0.8328, 0.0531], ["Ga", 0.5009, 0.3334, 0.0536], ["Ga", 0.6667, 0.6668, 0.0532], ["Ga", 0.8324, 0.9996, 0.0527], ["Ga", 0.6663, 0.1662, 0.0526], ["Ga", 0.8324, 0.4991, 0.0531], ["Ga", 0.0006, 0.833, 0.0529], ["Ga", 0.9992, 0.3321, 0.0533], ["N", 0.0, 0.5, 0.0664], ["N", 0.1667, 0.8333, 0.0664], ["N", 0.0, 0.0, 0.0664], ["N", 0.1667, 0.3333, 0.0664], ["N", 0.3333, 0.6667, 0.0664], ["N", 0.3333, 0.1667, 0.0664], ["N", 0.5, 0.5, 0.0664], ["N", 0.6667, 0.8333, 0.0664], ["N", 0.5, 0.0, 0.0664], ["N", 0.6667, 0.3333, 0.0664], ["N", 0.8333, 0.6667, 0.0664], ["N", 0.8333, 0.1667, 0.0664], ["Ga", 0.0, 0.5, 0.1065], ["Ga", 0.1667, 0.8333, 0.1065], ["Ga", 0.0, 0.0, 0.1065], ["Ga", 0.1667, 0.3333, 0.1065], ["Ga", 0.3333, 0.6667, 0.1065], ["Ga", 0.3333, 0.1667, 0.1065], ["Ga", 0.5, 0.5, 0.1065], ["Ga", 0.6667, 0.8333, 0.1065], ["Ga", 0.5, 0.0, 0.1065], ["Ga", 0.6667, 0.3333, 0.1065], ["Ga", 0.8333, 0.6667, 0.1065], ["Ga", 0.8333, 0.1667, 0.1065], ["N", 0.1667, 0.6667, 0.1197], ["N", 0.3333, 1.0, 0.1197], ["N", 0.1667, 0.1667, 0.1197], ["N", 0.3333, 0.5, 0.1197], ["N", 0.5, 0.8333, 0.1197], ["N", 0.5, 0.3333, 0.1197], ["N", 0.6667, 0.6667, 0.1197], ["N", 0.8333, 1.0, 0.1197], ["N", 0.6667, 0.1667, 0.1197], ["N", 0.8333, 0.5, 0.1197], ["N", 0.0, 0.8333, 0.1197], ["N", 1.0, 0.3333, 0.1197], ["Ga", 0.1667, 0.6667, 0.1598], ["Ga", 0.3333, 1.0, 0.1598], ["Ga", 0.1667, 0.1667, 0.1598], ["Ga", 0.3333, 0.5, 0.1598], ["Ga", 0.5, 0.8333, 0.1598], ["Ga", 0.5, 0.3333, 0.1598], ["Ga", 0.6667, 0.6667, 0.1598], ["Ga", 0.8333, 1.0, 0.1598], ["Ga", 0.6667, 0.1667, 0.1598], ["Ga", 0.8333, 0.5, 0.1598], ["Ga", 0.0, 0.8333, 0.1598], ["Ga", 1.0, 0.3333, 0.1598], ["N", 0.0, 0.5, 0.1729], ["N", 0.1667, 0.8333, 0.1729], ["N", 0.0, 0.0, 0.1729], ["N", 0.1667, 0.3333, 0.1729], ["N", 0.3333, 0.6667, 0.1729], ["N", 0.3333, 0.1667, 0.1729], ["N", 0.5, 0.5, 0.1729], ["N", 0.6667, 0.8333, 0.1729], ["N", 0.5, 0.0, 0.1729], ["N", 0.6667, 0.3333, 0.1729], ["N", 0.8333, 0.6667, 0.1729], ["N", 0.8333, 0.1667, 0.1729], ["Ga", 0.0, 0.5, 0.2131], ["Ga", 0.1667, 0.8333, 0.2131], ["Ga", 0.0, 0.0, 0.2131], ["Ga", 0.1667, 0.3333, 0.2131], ["Ga", 0.3333, 0.6667, 0.2131], ["Ga", 0.3333, 0.1667, 0.2131], ["Ga", 0.5, 0.5, 0.2131], ["Ga", 0.6667, 0.8333, 0.2131], ["Ga", 0.5, 0.0, 0.2131], ["Ga", 0.6667, 0.3333, 0.2131], ["Ga", 0.8333, 0.6667, 0.2131], ["Ga", 0.8333, 0.1667, 0.2131], ["N", 0.1667, 0.6667, 0.2262], ["N", 0.3333, 1.0, 0.2262], ["N", 0.1667, 0.1667, 0.2262], ["N", 0.3333, 0.5, 0.2262], ["N", 0.5, 0.8333, 0.2262], ["N", 0.5, 0.3333, 0.2262], ["N", 0.6667, 0.6667, 0.2262], ["N", 0.8333, 1.0, 0.2262], ["N", 0.6667, 0.1667, 0.2262], ["N", 0.8333, 0.5, 0.2262], ["N", 0.0, 0.8333, 0.2262], ["N", 1.0, 0.3333, 0.2262], ["H", 0.3333, 1.0, 0.2471], ["H", 0.1667, 0.1667, 0.2471], ["H", 0.3333, 0.5, 0.2471], ["H", 0.5, 0.8333, 0.2471], ["H", 0.6667, 0.6667, 0.2471], ["H", 0.6667, 0.1667, 0.2471], ["H", 0.8333, 0.5, 0.2471], ["H", 0.0, 0.8333, 0.2471], ["H", 1.0, 0.3333, 0.2471], ["Ga", 0.8241, 0.3146, 0.9417], ["O", 0.5714, 0.8135, 0.712], ["N", 0.1776, 0.6906, 0.91], ["O", 0.4722, 0.9971, 0.9616], ["O", 0.5163, 0.4817, 0.6132], ["Ga", 0.621, 0.3301, 0.8013], ["N", 0.1707, 0.1435, 0.795], ["O", 0.4467, 0.2704, 0.8163], ["N", 0.3729, 0.348, 0.6656], ["O", 0.3508, 0.6891, 0.6141], ["Ga", 0.4311, 0.2607, 0.8536], ["Ga", 0.5218, 0.5085, 0.6792], ["Ga", 0.0447, 0.2423, 0.6957], ["O", 0.8485, 0.2917, 0.8516], ["O", 0.3262, 0.6317, 0.7494], ["N", 0.1763, 0.3312, 0.6138], ["O", 0.6236, 0.0898, 0.7102], ["O", 0.958, 0.9593, 0.9624], ["Ga", 0.5229, 0.3563, 0.7381], ["O", 0.3833, 0.0618, 0.9183], ["Ga", 0.6742, 0.5063, 0.946], ["N", 0.7121, 0.5319, 0.8094], ["O", 0.0831, 0.0024, 0.914], ["O", 0.3304, 0.6411, 0.8575], ["Ga", 0.707, 0.8256, 0.6864], ["O", 0.8406, 0.6639, 0.6125], ["O", 0.3673, 0.9439, 0.7633], ["Ga", 0.6583, 0.9984, 0.8942], ["O", 0.9655, 0.9635, 0.6137], ["O", 0.6353, 0.2456, 0.661], ["Ga", 0.0248, 0.1753, 0.7893], ["Ga", 0.3, 0.1761, 0.6835], ["O", 0.8232, 0.5911, 0.7544], ["Ga", 0.2585, 0.7529, 0.7454], ["Ga", 0.7265, 0.5554, 0.8508], ["N", 0.666, 0.3283, 0.9578], ["Ga", 0.7513, 0.9219, 0.7815], ["N", 0.548, 0.5358, 0.7178], ["O", 0.8878, 0.8691, 0.8578], ["Ga", 0.7294, 0.6624, 0.7351], ["O", 0.8792, 0.4371, 0.911], ["Ga", 0.4941, 0.1658, 0.9479], ["O", 0.8003, 0.9621, 0.9096], ["O", 0.408, 0.5065, 0.81], ["O", 0.922, 0.7423, 0.9109], ["Ga", 0.3336, 0.3168, 0.7944], ["Ga", 0.3236, 0.8877, 0.934], ["Ga", 0.9246, 0.9017, 0.8933], ["Ga", 0.4825, 0.6483, 0.7347], ["N", 0.8408, 0.7929, 0.7074], ["O", 0.9398, 0.4855, 0.8002], ["O", 0.7054, 0.5442, 0.6646], ["Ga", 0.5891, 0.5979, 0.7944], ["O", 0.5661, 0.6845, 0.6631], ["Ga", 0.3319, 0.333, 0.629], ["O", 0.6183, 0.6443, 0.856], ["O", 0.9229, 0.9765, 0.7636], ["Ga", 0.4637, 0.466, 0.9007], ["N", 0.8352, 0.1736, 0.6166], ["O", 0.1316, 0.966, 0.7413], ["Ga", 0.7734, 0.1387, 0.734], ["N", 0.1759, 0.8384, 0.6137], ["Ga", 0.87, 0.4786, 0.7337], ["N", 0.152, 0.8092, 0.9584], ["Ga", 0.4231, 0.5563, 0.8462], ["Ga", 0.2597, 0.1106, 0.9019], ["O", 0.6575, 0.8541, 0.6133], ["Ga", 0.9324, 0.4684, 0.8361], ["Ga", 0.0904, 0.9655, 0.7802], ["O", 0.4141, 0.5953, 0.913], ["O", 0.6249, 0.3547, 0.862], ["O", 0.0091, 0.3366, 0.6663], ["O", 0.186, 0.6648, 0.6642], ["Ga", 0.7437, 0.1199, 0.8329], ["O", 0.0149, 0.7807, 0.663], ["Ga", 0.674, 0.1911, 0.6296], ["Ga", 0.7579, 0.3304, 0.8825], ["O", 0.0773, 0.6011, 0.7482], ["O", 0.118, 0.1258, 0.6971], ["N", 0.4169, 0.193, 0.7147], ["Ga", 0.0032, 0.8247, 0.627], ["Ga", 0.8677, 0.6608, 0.6843], ["O", 0.3373, 0.294, 0.9161], ["Ga", 0.3226, 0.3242, 0.9522], ["O", 0.699, 0.1753, 0.9066], ["N", 0.287, 0.0213, 0.6643], ["Ga", 0.0208, 0.3288, 0.6281], ["N", 0.8981, 0.5677, 0.8621], ["Ga", 0.9845, 0.9824, 0.7236], ["O", 0.6686, 0.0142, 0.7623], ["Ga", 0.5926, 0.2296, 0.6964], ["Ga", 0.2035, 0.8412, 0.6778], ["Ga", 0.0726, 0.5075, 0.6852], ["O", 0.1764, 0.335, 0.9633], ["O", 0.5012, 0.4824, 0.9626], ["O", 0.8323, 0.1609, 0.9595], ["O", 0.134, 0.425, 0.7113], ["Ga", 0.8242, 0.999, 0.6291], ["O", 0.6276, 0.159, 0.8104], ["Ga", 0.3376, 0.0241, 0.6287], ["Ga", 0.7188, 0.8403, 0.8468], ["O", 0.9022, 0.1039, 0.7174], ["Ga", 0.3273, 0.6819, 0.8927], ["O", 0.676, 0.7917, 0.8092], ["O", 0.2942, 0.1031, 0.8665], ["O", 0.6373, 0.5085, 0.9101], ["O", 0.3331, 0.1746, 0.6114], ["Ga", 0.6852, 0.501, 0.628], ["N", 0.3016, 0.8582, 0.7116], ["O", 0.5061, 0.0485, 0.6124], ["O", 0.4815, 0.8934, 0.6602], ["O", 0.3456, 0.1774, 0.9652], ["O", 0.8309, 0.6557, 0.9623], ["O", 0.0346, 0.799, 0.7943], ["Ga", 0.1823, 0.6747, 0.6262], ["O", 0.9471, 0.558, 0.6985], ["O", 0.9883, 0.4705, 0.9622], ["N", 0.6621, 0.9684, 0.8567], ["Ga", 0.4872, 0.9094, 0.6974], ["O", 0.8122, 0.9751, 0.6652], ["O", 0.5798, 0.2499, 0.7658], ["O", 0.4722, 0.8542, 0.9124], ["O", 0.6965, 0.3554, 0.611], ["Ga", 0.3159, 0.0184, 0.7322], ["Ga", 0.9972, 0.8282, 0.9448], ["O", 0.8908, 0.3269, 0.7415], ["O", 0.6389, 0.7181, 0.7611], ["O", 0.8513, 0.0904, 0.8056], ["Ga", 0.5063, 0.7743, 0.6386], ["Ga", 0.1067, 0.4504, 0.7495], ["O", 0.4723, 0.4225, 0.7685], ["Ga", 0.9872, 0.6279, 0.8963], ["O", 0.3911, 0.401, 0.8659], ["O", 0.6893, 0.3908, 0.7174], ["Ga", 0.8107, 0.983, 0.9475], ["Ga", 0.896, 0.6237, 0.7912], ["O", 0.0345, 0.503, 0.6139], ["O", 0.321, 0.6746, 0.9613], ["Ga", 0.4913, 0.7331, 0.9408], ["Ga", 0.1374, 0.6267, 0.9474], ["O", 0.1279, 0.346, 0.7741], ["Ga", 0.5467, 0.0729, 0.7767], ["N", 0.6498, 0.8281, 0.9608]]}, "structure_after_r2scan": {"lattice_angstrom": [[9.567, 5.524, 0.0], [-9.567, 5.524, 0.0], [0.0, 0.0, 48.76]], "sites_fractional": [["Ga", 0.0037, 0.5017, 0.5755], ["Ga", 0.1718, 0.8371, 0.5748], ["Ga", 0.0014, 0.0025, 0.5756], ["Ga", 0.1696, 0.3347, 0.5765], ["Ga", 0.34, 0.6697, 0.5756], ["Ga", 0.3353, 0.1708, 0.574], ["Ga", 0.5047, 0.5013, 0.5755], ["Ga", 0.6663, 0.8369, 0.5756], ["Ga", 0.5027, 0.0076, 0.5753], ["Ga", 0.6706, 0.3379, 0.5737], ["Ga", 0.8372, 0.67, 0.5745], ["Ga", 0.8352, 0.1709, 0.5765], ["N", 0.1716, 0.6684, 0.5626], ["N", 0.336, 0.0037, 0.5616], ["N", 0.1662, 0.1668, 0.5618], ["N", 0.339, 0.5034, 0.5627], ["N", 0.5017, 0.8391, 0.5625], ["N", 0.5036, 0.3362, 0.5613], ["N", 0.6694, 0.671, 0.5629], ["N", 0.8346, 0.0032, 0.563], ["N", 0.6708, 0.1705, 0.562], ["N", 0.8396, 0.5049, 0.5618], ["N", 0.0034, 0.8368, 0.5623], ["N", 0.0019, 0.335, 0.5625], ["Ga", 0.1673, 0.6666, 0.5224], ["Ga", 0.3338, 0.0006, 0.5219], ["Ga", 0.1662, 0.1666, 0.5222], ["Ga", 0.3339, 0.5002, 0.5226], ["Ga", 0.5, 0.8341, 0.5223], ["Ga", 0.5003, 0.3337, 0.5217], ["Ga", 0.6666, 0.6671, 0.5224], ["Ga", 0.8337, 0.0008, 0.5226], ["Ga", 0.6675, 0.1669, 0.5221], ["Ga", 0.8347, 0.5008, 0.5219], ["Ga", 0.0006, 0.8342, 0.5222], ["Ga", 0.0002, 0.3333, 0.5226], ["N", 0.0, 0.5, 0.509], ["N", 0.1667, 0.8333, 0.509], ["N", 0.0, 0.0, 0.509], ["N", 0.1667, 0.3333, 0.509], ["N", 0.3333, 0.6667, 0.509], ["N", 0.3333, 0.1667, 0.509], ["N", 0.5, 0.5, 0.509], ["N", 0.6667, 0.8333, 0.509], ["N", 0.5, 0.0, 0.509], ["N", 0.6667, 0.3333, 0.509], ["N", 0.8333, 0.6667, 0.509], ["N", 0.8333, 0.1667, 0.509], ["Ga", 0.0, 0.5, 0.4689], ["Ga", 0.1667, 0.8333, 0.4689], ["Ga", 0.0, 0.0, 0.4689], ["Ga", 0.1667, 0.3333, 0.4689], ["Ga", 0.3333, 0.6667, 0.4689], ["Ga", 0.3333, 0.1667, 0.4689], ["Ga", 0.5, 0.5, 0.4689], ["Ga", 0.6667, 0.8333, 0.4689], ["Ga", 0.5, 0.0, 0.4689], ["Ga", 0.6667, 0.3333, 0.4689], ["Ga", 0.8333, 0.6667, 0.4689], ["Ga", 0.8333, 0.1667, 0.4689], ["N", 0.1667, 0.6667, 0.4558], ["N", 0.3333, 1.0, 0.4558], ["N", 0.1667, 0.1667, 0.4558], ["N", 0.3333, 0.5, 0.4558], ["N", 0.5, 0.8333, 0.4558], ["N", 0.5, 0.3333, 0.4558], ["N", 0.6667, 0.6667, 0.4558], ["N", 0.8333, 1.0, 0.4558], ["N", 0.6667, 0.1667, 0.4558], ["N", 0.8333, 0.5, 0.4558], ["N", 0.0, 0.8333, 0.4558], ["N", 1.0, 0.3333, 0.4558], ["Ga", 0.1667, 0.6667, 0.4156], ["Ga", 0.3333, 1.0, 0.4156], ["Ga", 0.1667, 0.1667, 0.4156], ["Ga", 0.3333, 0.5, 0.4156], ["Ga", 0.5, 0.8333, 0.4156], ["Ga", 0.5, 0.3333, 0.4156], ["Ga", 0.6667, 0.6667, 0.4156], ["Ga", 0.8333, 1.0, 0.4156], ["Ga", 0.6667, 0.1667, 0.4156], ["Ga", 0.8333, 0.5, 0.4156], ["Ga", 0.0, 0.8333, 0.4156], ["Ga", 1.0, 0.3333, 0.4156], ["N", 0.0, 0.5, 0.4025], ["N", 0.1667, 0.8333, 0.4025], ["N", 0.0, 0.0, 0.4025], ["N", 0.1667, 0.3333, 0.4025], ["N", 0.3333, 0.6667, 0.4025], ["N", 0.3333, 0.1667, 0.4025], ["N", 0.5, 0.5, 0.4025], ["N", 0.6667, 0.8333, 0.4025], ["N", 0.5, 0.0, 0.4025], ["N", 0.6667, 0.3333, 0.4025], ["N", 0.8333, 0.6667, 0.4025], ["N", 0.8333, 0.1667, 0.4025], ["Ga", 0.0, 0.5, 0.3624], ["Ga", 0.1667, 0.8333, 0.3624], ["Ga", 0.0, 0.0, 0.3624], ["Ga", 0.1667, 0.3333, 0.3624], ["Ga", 0.3333, 0.6667, 0.3624], ["Ga", 0.3333, 0.1667, 0.3624], ["Ga", 0.5, 0.5, 0.3624], ["Ga", 0.6667, 0.8333, 0.3624], ["Ga", 0.5, 0.0, 0.3624], ["Ga", 0.6667, 0.3333, 0.3624], ["Ga", 0.8333, 0.6667, 0.3624], ["Ga", 0.8333, 0.1667, 0.3624], ["N", 0.1667, 0.6667, 0.3492], ["N", 0.3333, 1.0, 0.3492], ["N", 0.1667, 0.1667, 0.3492], ["N", 0.3333, 0.5, 0.3492], ["N", 0.5, 0.8333, 0.3492], ["N", 0.5, 0.3333, 0.3492], ["N", 0.6667, 0.6667, 0.3492], ["N", 0.8333, 1.0, 0.3492], ["N", 0.6667, 0.1667, 0.3492], ["N", 0.8333, 0.5, 0.3492], ["N", 0.0, 0.8333, 0.3492], ["N", 1.0, 0.3333, 0.3492], ["H", 0.3333, 1.0, 0.3283], ["H", 0.1667, 0.1667, 0.3283], ["H", 0.3333, 0.5, 0.3283], ["H", 0.5, 0.8333, 0.3283], ["H", 0.6667, 0.6667, 0.3283], ["H", 0.6667, 0.1667, 0.3283], ["H", 0.8333, 0.5, 0.3283], ["H", 0.0, 0.8333, 0.3283], ["H", 1.0, 0.3333, 0.3283], ["Ga", 0.9947, 0.4934, 0.0006], ["Ga", 0.1655, 0.8315, 0.9983], ["Ga", 0.9947, 0.9954, 0.0004], ["Ga", 0.163, 0.3313, 0.0002], ["Ga", 0.3304, 0.6643, 0.0002], ["Ga", 0.3312, 0.1633, 0.0029], ["Ga", 0.5006, 0.499, 0.0014], ["Ga", 0.6601, 0.8282, 0.9989], ["Ga", 0.4948, 0.9942, 0.9995], ["Ga", 0.6648, 0.331, 0.9988], ["Ga", 0.8319, 0.665, 0.0004], ["Ga", 0.8309, 0.1645, 0.999], ["N", 0.1623, 0.6626, 0.0126], ["N", 0.3295, 0.9949, 0.0136], ["N", 0.1619, 0.1623, 0.0134], ["N", 0.333, 0.4996, 0.0133], ["N", 0.4951, 0.8303, 0.0134], ["N", 0.501, 0.3321, 0.0141], ["N", 0.6661, 0.6657, 0.0135], ["N", 0.8287, 0.9979, 0.0127], ["N", 0.6635, 0.1633, 0.0121], ["N", 0.8299, 0.4962, 0.0131], ["N", 0.9995, 0.8309, 0.013], ["N", 0.9959, 0.3286, 0.0134], ["Ga", 0.1663, 0.6665, 0.0528], ["Ga", 0.3327, 0.9985, 0.0533], ["Ga", 0.1655, 0.166, 0.0533], ["Ga", 0.3335, 0.5003, 0.0532], ["Ga", 0.4996, 0.8332, 0.0531], ["Ga", 0.5012, 0.3337, 0.0536], ["Ga", 0.6668, 0.6671, 0.0532], ["Ga", 0.8325, 0.9999, 0.0528], ["Ga", 0.6663, 0.1663, 0.0525], ["Ga", 0.8325, 0.4993, 0.0531], ["Ga", 0.0005, 0.8331, 0.0529], ["Ga", 0.9993, 0.3324, 0.0532], ["N", 0.0, 0.5, 0.0664], ["N", 0.1667, 0.8333, 0.0664], ["N", 0.0, 0.0, 0.0664], ["N", 0.1667, 0.3333, 0.0664], ["N", 0.3333, 0.6667, 0.0664], ["N", 0.3333, 0.1667, 0.0664], ["N", 0.5, 0.5, 0.0664], ["N", 0.6667, 0.8333, 0.0664], ["N", 0.5, 0.0, 0.0664], ["N", 0.6667, 0.3333, 0.0664], ["N", 0.8333, 0.6667, 0.0664], ["N", 0.8333, 0.1667, 0.0664], ["Ga", 0.0, 0.5, 0.1065], ["Ga", 0.1667, 0.8333, 0.1065], ["Ga", 0.0, 0.0, 0.1065], ["Ga", 0.1667, 0.3333, 0.1065], ["Ga", 0.3333, 0.6667, 0.1065], ["Ga", 0.3333, 0.1667, 0.1065], ["Ga", 0.5, 0.5, 0.1065], ["Ga", 0.6667, 0.8333, 0.1065], ["Ga", 0.5, 0.0, 0.1065], ["Ga", 0.6667, 0.3333, 0.1065], ["Ga", 0.8333, 0.6667, 0.1065], ["Ga", 0.8333, 0.1667, 0.1065], ["N", 0.1667, 0.6667, 0.1197], ["N", 0.3333, 1.0, 0.1197], ["N", 0.1667, 0.1667, 0.1197], ["N", 0.3333, 0.5, 0.1197], ["N", 0.5, 0.8333, 0.1197], ["N", 0.5, 0.3333, 0.1197], ["N", 0.6667, 0.6667, 0.1197], ["N", 0.8333, 1.0, 0.1197], ["N", 0.6667, 0.1667, 0.1197], ["N", 0.8333, 0.5, 0.1197], ["N", 0.0, 0.8333, 0.1197], ["N", 1.0, 0.3333, 0.1197], ["Ga", 0.1667, 0.6667, 0.1598], ["Ga", 0.3333, 1.0, 0.1598], ["Ga", 0.1667, 0.1667, 0.1598], ["Ga", 0.3333, 0.5, 0.1598], ["Ga", 0.5, 0.8333, 0.1598], ["Ga", 0.5, 0.3333, 0.1598], ["Ga", 0.6667, 0.6667, 0.1598], ["Ga", 0.8333, 1.0, 0.1598], ["Ga", 0.6667, 0.1667, 0.1598], ["Ga", 0.8333, 0.5, 0.1598], ["Ga", 0.0, 0.8333, 0.1598], ["Ga", 1.0, 0.3333, 0.1598], ["N", 0.0, 0.5, 0.1729], ["N", 0.1667, 0.8333, 0.1729], ["N", 0.0, 0.0, 0.1729], ["N", 0.1667, 0.3333, 0.1729], ["N", 0.3333, 0.6667, 0.1729], ["N", 0.3333, 0.1667, 0.1729], ["N", 0.5, 0.5, 0.1729], ["N", 0.6667, 0.8333, 0.1729], ["N", 0.5, 0.0, 0.1729], ["N", 0.6667, 0.3333, 0.1729], ["N", 0.8333, 0.6667, 0.1729], ["N", 0.8333, 0.1667, 0.1729], ["Ga", 0.0, 0.5, 0.2131], ["Ga", 0.1667, 0.8333, 0.2131], ["Ga", 0.0, 0.0, 0.2131], ["Ga", 0.1667, 0.3333, 0.2131], ["Ga", 0.3333, 0.6667, 0.2131], ["Ga", 0.3333, 0.1667, 0.2131], ["Ga", 0.5, 0.5, 0.2131], ["Ga", 0.6667, 0.8333, 0.2131], ["Ga", 0.5, 0.0, 0.2131], ["Ga", 0.6667, 0.3333, 0.2131], ["Ga", 0.8333, 0.6667, 0.2131], ["Ga", 0.8333, 0.1667, 0.2131], ["N", 0.1667, 0.6667, 0.2262], ["N", 0.3333, 1.0, 0.2262], ["N", 0.1667, 0.1667, 0.2262], ["N", 0.3333, 0.5, 0.2262], ["N", 0.5, 0.8333, 0.2262], ["N", 0.5, 0.3333, 0.2262], ["N", 0.6667, 0.6667, 0.2262], ["N", 0.8333, 1.0, 0.2262], ["N", 0.6667, 0.1667, 0.2262], ["N", 0.8333, 0.5, 0.2262], ["N", 0.0, 0.8333, 0.2262], ["N", 1.0, 0.3333, 0.2262], ["H", 0.3333, 1.0, 0.2471], ["H", 0.1667, 0.1667, 0.2471], ["H", 0.3333, 0.5, 0.2471], ["H", 0.5, 0.8333, 0.2471], ["H", 0.6667, 0.6667, 0.2471], ["H", 0.6667, 0.1667, 0.2471], ["H", 0.8333, 0.5, 0.2471], ["H", 0.0, 0.8333, 0.2471], ["H", 1.0, 0.3333, 0.2471], ["Ga", 0.8257, 0.3188, 0.9413], ["O", 0.5688, 0.8182, 0.7123], ["N", 0.1815, 0.699, 0.9103], ["O", 0.4714, 0.0008, 0.9618], ["O", 0.516, 0.4825, 0.6135], ["Ga", 0.616, 0.3348, 0.8011], ["N", 0.1673, 0.1506, 0.7951], ["O", 0.4427, 0.2761, 0.8164], ["N", 0.3708, 0.3523, 0.666], ["O", 0.3495, 0.6907, 0.6145], ["Ga", 0.4303, 0.2665, 0.8536], ["Ga", 0.5208, 0.5129, 0.6795], ["Ga", 0.0395, 0.2447, 0.696], ["O", 0.8486, 0.2982, 0.8514], ["O", 0.3226, 0.6348, 0.7494], ["N", 0.1739, 0.3311, 0.6144], ["O", 0.619, 0.0936, 0.7108], ["O", 0.9582, 0.9619, 0.9628], ["Ga", 0.5193, 0.3606, 0.7381], ["O", 0.3841, 0.0673, 0.9184], ["Ga", 0.6765, 0.5093, 0.946], ["N", 0.7105, 0.536, 0.8096], ["O", 0.0858, 0.0102, 0.9143], ["O", 0.3333, 0.649, 0.8577], ["Ga", 0.7048, 0.8303, 0.6869], ["O", 0.841, 0.6647, 0.613], ["O", 0.3636, 0.9476, 0.7636], ["Ga", 0.6617, 0.0069, 0.8943], ["O", 0.9644, 0.9653, 0.614], ["O", 0.6358, 0.2498, 0.6614], ["Ga", 0.0221, 0.1838, 0.7895], ["Ga", 0.2961, 0.1794, 0.6838], ["O", 0.8196, 0.5948, 0.7547], ["Ga", 0.2566, 0.7577, 0.7456], ["Ga", 0.7251, 0.5593, 0.8506], ["N", 0.6687, 0.332, 0.9581], ["Ga", 0.7489, 0.9266, 0.7816], ["N", 0.5449, 0.5398, 0.718], ["O", 0.8906, 0.8776, 0.858], ["Ga", 0.7259, 0.666, 0.7354], ["O", 0.8835, 0.4455, 0.9113], ["Ga", 0.4968, 0.17, 0.9477], ["O", 0.803, 0.9696, 0.9097], ["O", 0.4087, 0.5142, 0.8102], ["O", 0.9247, 0.7495, 0.9109], ["Ga", 0.3306, 0.324, 0.7945], ["Ga", 0.3225, 0.8928, 0.9337], ["Ga", 0.9281, 0.91, 0.8934], ["Ga", 0.4798, 0.653, 0.7349], ["N", 0.8371, 0.7966, 0.7078], ["O", 0.9466, 0.4983, 0.8002], ["O", 0.7039, 0.5482, 0.6649], ["Ga", 0.5893, 0.6038, 0.7945], ["O", 0.5641, 0.6886, 0.6635], ["Ga", 0.3311, 0.3348, 0.6293], ["O", 0.6199, 0.6509, 0.8566], ["O", 0.9191, 0.9804, 0.7635], ["Ga", 0.4664, 0.4731, 0.9005], ["N", 0.834, 0.1753, 0.6169], ["O", 0.1291, 0.9715, 0.7414], ["Ga", 0.7696, 0.1437, 0.7345], ["N", 0.175, 0.8403, 0.6142], ["Ga", 0.8669, 0.4833, 0.7338], ["N", 0.153, 0.8129, 0.9587], ["Ga", 0.4254, 0.5639, 0.8463], ["Ga", 0.2618, 0.1176, 0.9019], ["O", 0.6563, 0.857, 0.6136], ["Ga", 0.9328, 0.4749, 0.8358], ["Ga", 0.0858, 0.9725, 0.78], ["O", 0.4168, 0.6022, 0.9131], ["O", 0.6233, 0.3599, 0.8623], ["O", 0.0064, 0.3405, 0.6666], ["O", 0.183, 0.6681, 0.6646], ["Ga", 0.7422, 0.1264, 0.8329], ["O", 0.0133, 0.7876, 0.6636], ["Ga", 0.6726, 0.192, 0.6302], ["Ga", 0.7616, 0.3415, 0.8824], ["O", 0.0746, 0.6075, 0.7483], ["O", 0.1142, 0.1295, 0.6972], ["N", 0.4135, 0.1973, 0.715], ["Ga", 0.0028, 0.8269, 0.6275], ["Ga", 0.8656, 0.6664, 0.6847], ["O", 0.3402, 0.3005, 0.9161], ["Ga", 0.3261, 0.3292, 0.9522], ["O", 0.7037, 0.1848, 0.9068], ["N", 0.2866, 0.0257, 0.6647], ["Ga", 0.019, 0.3311, 0.6285], ["N", 0.8959, 0.5695, 0.8625], ["Ga", 0.9803, 0.9858, 0.7237], ["O", 0.6655, 0.0191, 0.7628], ["Ga", 0.5885, 0.2331, 0.6967], ["Ga", 0.2023, 0.8455, 0.6782], ["Ga", 0.0701, 0.5112, 0.6857], ["O", 0.1786, 0.3374, 0.9635], ["O", 0.5041, 0.4861, 0.9629], ["O", 0.8342, 0.1654, 0.9597], ["O", 0.1287, 0.4269, 0.7119], ["Ga", 0.8236, 0.0015, 0.6294], ["O", 0.6246, 0.1646, 0.8106], ["Ga", 0.3367, 0.0263, 0.6292], ["Ga", 0.7212, 0.8473, 0.847], ["O", 0.898, 0.1084, 0.7179], ["Ga", 0.3318, 0.6911, 0.8928], ["O", 0.6779, 0.7978, 0.8096], ["O", 0.2953, 0.1077, 0.8666], ["O", 0.639, 0.513, 0.9104], ["O", 0.3326, 0.1765, 0.6117], ["Ga", 0.6844, 0.5019, 0.6285], ["N", 0.2991, 0.8626, 0.7119], ["O", 0.5051, 0.0503, 0.6127], ["O", 0.4796, 0.8967, 0.6604], ["O", 0.349, 0.1823, 0.9653], ["O", 0.8325, 0.6588, 0.9624], ["O", 0.0271, 0.8073, 0.7951], ["Ga", 0.1811, 0.6765, 0.6267], ["O", 0.9444, 0.5623, 0.6986], ["O", 0.9908, 0.4748, 0.9623], ["N", 0.6641, 0.9754, 0.8569], ["Ga", 0.4844, 0.9136, 0.6978], ["O", 0.8096, 0.9802, 0.6655], ["O", 0.5741, 0.2525, 0.7659], ["O", 0.4759, 0.8624, 0.9126], ["O", 0.6952, 0.3563, 0.6114], ["Ga", 0.3133, 0.0227, 0.7325], ["Ga", 0.9995, 0.8332, 0.9448], ["O", 0.8868, 0.3317, 0.7424], ["O", 0.636, 0.7229, 0.7612], ["O", 0.8492, 0.0958, 0.8057], ["Ga", 0.5052, 0.7781, 0.6389], ["Ga", 0.1037, 0.4566, 0.7501], ["O", 0.4716, 0.4274, 0.7688], ["Ga", 0.99, 0.6355, 0.8962], ["O", 0.3912, 0.4073, 0.866], ["O", 0.6861, 0.3942, 0.7177], ["Ga", 0.8127, 0.9881, 0.9476], ["Ga", 0.8948, 0.6299, 0.7913], ["O", 0.034, 0.5048, 0.614], ["O", 0.3225, 0.6778, 0.9615], ["Ga", 0.4937, 0.7403, 0.9408], ["Ga", 0.1395, 0.6314, 0.9474], ["O", 0.125, 0.3587, 0.7763], ["Ga", 0.5433, 0.0776, 0.777], ["N", 0.6516, 0.8342, 0.961]]}, "definitions": "The barrier for holes is the channel's valence edge less the insulator's, and that for electrons is the insulator's conduction edge less the channel's. By our own rule, the glass's valence edge passes over one filled level for every 20 anions, which in oxides usually puts it 0.2 to 0.7 eV under the highest, and with nitrogen can put it further. Its conduction edge passes over up to as many empty levels that are spread over fewer than ten atoms.", "run_times": ["r²SCAN and HSE06 on the channel's crystal (4 atoms): 11 s on 16 vCPUs (Intel Xeon).", "melt, quench and vibrations of the glass with PET-MAD, 6 runs (130 atoms): 6,587 to 6,992 s each on 4 vCPUs (AMD EPYC).", "r²SCAN relaxation of the glass in the DFT code, 6 runs (130 atoms): 190 to 612 s each on 16 vCPUs (AMD EPYC, Intel Xeon).", "levels of the glass in the DFT code, once with HSE06 and twice with dielectric-dependent PBE0, 6 runs (130 atoms): 542 to 1,882 s each on 16 vCPUs (AMD EPYC, Intel Xeon).", "melt and quench of the insulator on the channel with PET-MAD, 10 runs (311 atoms): 1,259 to 1,841 s each on 16 vCPUs (AMD EPYC).", "r²SCAN relaxation of the stack in the DFT code, 10 runs (401 atoms): 357 to 1,162 s each on 16 vCPUs (Intel Xeon)."]}